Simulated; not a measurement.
{"material": "amorphous SiO₂/largely crystalline HfO₂ with an oxide layer of 75% Lu and 25% Sc", "family": "dipole layers between amorphous silica and largely crystalline hafnia", "design": {"dopant": "Sc", "codopant": "Lu", "share": 75}, "added_cations_1e14_per_cm2": {"Lu": 5.44, "Sc": 1.81}, "method": "Learned potentials made this structure. NEP89 quenched the two films, and PET-MAD relaxed them, and then, with every mass set to 25 u, melted the middle of the stack at 5000 K, held it at 3200 K for 4.5 ps, cooled it to 1400 K in 9 ps and then to 100 K, and relaxed it. r²SCAN at 500 eV (PAW, Γ point, dipole correction) then relaxed it for up to 12 steps, towards 0.12 eV/Å. Atoms tagged 0 stayed where the potentials put them, and those tagged 2 moved as one body. The undoped stacks' and crystalline oxides' values were calculated beforehand in the DFT code, with the same PAW files. A threshold shift is the vacuum step of a blank, which is the same stack with a layer of HfO₂, less this stack's.", "check_against_measurements": "This method missed its check: for six elements, differences between mean shifts were 0.32 V off, where 0.25 was allowed and predicting no change gives 0.44. That supports a large change's direction, and not its size. The other quantities are unchecked. No measured shift was compared for Lu. Measured with Sc alone, in other stacks: −0.05 V for a whole film of its oxide, with fixed charge taken out (Adachi et al., ECS Transactions 11(4), 157, 2007).", "limits": "There is no silicon channel, gate metal or fixed charge, and the layer was put at the interface by hand. The potentials have no explicit long-range electrostatics. PET-MAD's energies favour large dipoles more than r²SCAN's do, so it probably exaggerates differences between layers. The slab's free faces can set its gap. The melt's height is fixed by an assumed volume for each oxide, which the added thickness mostly repeats.", "note": "This is one small glass. Its step scatters from glass to glass by 0.6 to 1.2 V, depending on the layer, so only the mean of many is a prediction. A state's shares are as the DFT code divides it among the atoms, and another division would give other shares.", "zero_of_the_shifts": "The blank only adds HfO₂ to HfO₂, which should shift nothing, yet its vacuum step lies 0.26 ± 0.05 V from that of the stack with no layer, for an unknown cause. So the zero of these shifts is unsure by about that much, and those from the blank were mostly more negative than the measured ones. This layer's mean shift is negative from the blank and positive from the stack with no layer, so the calculation doesn't show which way it moves a threshold.", "threshold_shift_of_all_cells_V": {"mean": -0.256, "standard_error": 0.078, "cells": 124, "mean_from_the_stack_with_no_layer": 0.012}, "r2SCAN": {"vacuum_step_hafnia_less_silica_eV": -2.332, "slab_gap_eV": 3.698, "highest_filled_state_shares": {"O": 0.91, "Si": 0.01, "Hf": 0.02, "Lu": 0.05, "Sc": 0.01}, "lowest_empty_state_shares": {"O": 0.43, "Si": 0.0, "Hf": 0.57, "Lu": 0.0, "Sc": 0.0}, "threshold_shift_V": 0.555, "largest_force_left_eV_per_angstrom": 0.101, "dopants": {"Lu": {"effective_coordination_number": 4.83, "oxygen_bond_angstrom": 2.194, "share_of_its_oxygens_on_Si": 0.56, "share_of_its_oxygens_on_Hf": 0.48}, "Sc": {"effective_coordination_number": 4.87, "oxygen_bond_angstrom": 2.146, "share_of_its_oxygens_on_Si": 0.55, "share_of_its_oxygens_on_Hf": 0.45}}, "Si_O_Si_bridges": 39, "oxygens_on_one_Si": 19, "O_O_bonds": 0}, "structure_from_the_learned_potentials": {"cell_angstrom": [10.5, 10.5, 30.0], "elements": "O O Si O Si Si Si O O O O Si O O O O O O O Si O Si O Si O Si Si O O Si O Si O O O O O Si O O Si O Si Si O O Si O O O O Si Si O O O Si O Si O O O O O O O O Si O Si Si O O O O O Hf O O Hf Hf Hf O O Hf O O O O O Hf O O Hf Hf Hf Hf O O O O O Hf O Hf O O O Hf O O O O O O O Hf Hf Hf Hf Hf O Hf Hf O O O O O O Hf O O Hf O O O Hf O O Hf O O O O Lu O Sc Lu O Lu O O Lu O O Sc O O Lu O O Lu O", "tags": "10101110010010010110101010010010010000111011101000000100111001110110001011212111111121122221121212111121122121122222111111212111111121111221111111111111111111111111", "positions_angstrom": [[3.671, 1.519, 10.399], [4.858, 1.587, 7.95], [5.074, 6.968, 9.793], [4.294, 5.002, 7.028], [1.666, 1.169, 14.233], [3.612, 2.15, 11.914], [7.159, 1.354, 16.1], [9.667, 4.363, 6.432], [8.791, 8.791, 8.576], [2.666, 1.087, 12.747], [9.619, 6.216, 8.096], [8.195, 3.984, 7.053], [4.457, 6.186, 11.073], [8.882, 0.385, 5.481], [7.023, 5.058, 6.697], [8.709, 0.766, 12.721], [2.601, 3.229, 6.216], [4.957, 2.038, 12.866], [6.036, 5.547, 13.243], [2.325, 1.642, 6.317], [1.972, 5.735, 10.646], [7.65, 1.052, 6.327], [0.442, 7.637, 14.266], [9.894, 7.629, 8.832], [3.065, 6.001, 13.202], [5.708, 5.776, 7.285], [1.197, 8.036, 6.556], [0.222, 5.234, 12.431], [0.794, 8.129, 8.154], [0.125, 5.529, 7.002], [7.886, 5.057, 11.227], [8.999, 10.402, 8.581], [2.305, 1.253, 7.92], [4.147, 4.557, 15.62], [0.942, 1.291, 5.574], [7.701, 0.554, 7.879], [5.988, 5.991, 8.872], [3.509, 1.893, 8.827], [6.032, 8.185, 10.223], [7.752, 8.529, 12.27], [3.14, 5.389, 11.713], [0.524, 9.231, 5.704], [6.492, 9.095, 11.492], [1.618, 8.673, 14.688], [8.666, 1.42, 15.477], [8.339, 3.732, 8.65], [0.363, 5.673, 10.911], [3.242, 3.494, 8.836], [4.696, 9.592, 7.393], [5.389, 7.23, 6.623], [7.774, 2.646, 6.274], [4.857, 0.524, 6.692], [4.173, 8.086, 7.301], [8.263, 2.542, 10.939], [3.883, 7.493, 8.794], [3.593, 0.827, 5.708], [8.63, 3.961, 10.23], [4.142, 2.552, 17.666], [7.606, 5.191, 12.862], [1.544, 5.079, 7.662], [6.196, 0.616, 5.793], [6.801, 0.143, 11.003], [3.309, 3.748, 11.851], [10.2, 7.102, 10.365], [0.556, 6.672, 5.935], [9.258, 0.351, 10.092], [10.185, 4.399, 10.139], [10.387, 0.167, 6.061], [2.803, 8.039, 6.44], [2.924, 4.26, 7.432], [8.225, 0.926, 11.205], [10.269, 0.291, 7.671], [5.012, 2.796, 21.142], [8.402, 1.063, 21.71], [6.037, 4.55, 22.695], [1.677, 10.29, 18.165], [1.762, 6.297, 23.672], [5.015, 6.261, 21.143], [7.093, 0.982, 17.718], [1.472, 6.15, 19.864], [5.474, 6.761, 18.922], [2.879, 1.109, 17.128], [7.617, 3.627, 13.405], [8.43, 8.002, 21.649], [9.447, 1.048, 23.45], [1.395, 4.523, 16.23], [0.135, 1.351, 20.319], [6.036, 1.05, 22.702], [8.233, 2.798, 23.797], [3.092, 8.048, 23.634], [6.925, 6.303, 22.077], [2.818, 1.063, 20.075], [1.538, 8.661, 16.333], [1.762, 9.794, 23.676], [4.05, 8.077, 21.769], [6.926, 2.799, 22.078], [1.606, 2.787, 20.047], [8.231, 6.292, 23.792], [7.33, 6.178, 20.034], [9.702, 1.415, 17.877], [7.417, 9.857, 20.101], [1.553, 8.164, 19.656], [9.449, 4.548, 23.437], [2.406, 6.271, 18.096], [9.182, 2.395, 13.807], [3.088, 1.046, 23.623], [0.011, 2.79, 22.734], [4.647, 7.483, 17.222], [6.926, 9.8, 22.08], [8.41, 4.546, 21.724], [2.496, 6.375, 21.733], [8.231, 9.794, 23.803], [0.01, 6.296, 22.736], [0.01, 9.794, 22.745], [6.035, 8.05, 22.704], [0.722, 4.543, 24.51], [4.009, 4.522, 21.761], [4.027, 1.057, 21.798], [8.904, 4.766, 19.691], [10.432, 3.114, 16.776], [3.181, 4.462, 17.267], [8.677, 9.198, 16.144], [9.448, 8.048, 23.446], [8.522, 8.11, 19.555], [3.09, 4.55, 23.622], [4.07, 8.04, 19.673], [2.589, 2.833, 21.879], [2.455, 9.701, 21.784], [8.974, 4.043, 17.898], [7.06, 7.876, 18.231], [2.913, 8.383, 17.871], [4.956, 9.836, 21.356], [0.722, 1.048, 24.519], [8.637, 0.971, 19.519], [7.565, 2.821, 19.946], [6.525, 2.863, 16.036], [0.314, 4.372, 20.208], [1.761, 2.795, 23.67], [0.721, 8.043, 24.517], [6.251, 7.981, 14.796], [1.229, 10.121, 20.09], [5.175, 4.923, 18.324], [9.788, 9.617, 19.139], [2.9, 4.496, 19.968], [9.687, 3.901, 15.121], [6.179, 9.018, 16.604], [1.048, 10.132, 14.186], [4.762, 7.257, 13.584], [4.533, 0.047, 13.849], [0.966, 1.365, 15.975], [5.473, 3.691, 14.277], [0.657, 2.273, 13.605], [8.589, 6.102, 13.768], [0.473, 5.505, 14.4], [6.183, 0.352, 15.265], [9.894, 6.574, 19.404], [10.234, 10.243, 16.804], [1.699, 2.838, 18.06], [4.098, 10.003, 17.214], [8.45, 8.17, 14.177], [3.215, 8.621, 14.281], [3.149, 1.218, 15.1], [6.12, 3.037, 18.17], [5.158, 9.036, 12.46]]}, "structure_after_r2SCAN": {"cell_angstrom": [10.5, 10.5, 30.0], "elements": "O O Si O Si Si Si O O O O Si O O O O O O O Si O Si O Si O Si Si O O Si O Si O O O O O Si O O Si O Si Si O O Si O O O O Si Si O O O Si O Si O O O O O O O O Si O Si Si O O O O O Hf O O Hf Hf Hf O O Hf O O O O O Hf O O Hf Hf Hf Hf O O O O O Hf O Hf O O O Hf O O O O O O O Hf Hf Hf Hf Hf O Hf Hf O O O O O O Hf O O Hf O O O Hf O O Hf O O O O Lu O Sc Lu O Lu O O Lu O O Sc O O Lu O O Lu O", "tags": "10101110010010010110101010010010010000111011101000000100111001110110001011212111111121122221121212111121122121122222111111212111111121111221111111111111111111111111", "positions_angstrom": [[3.716, 1.566, 10.391], [4.858, 1.587, 7.95], [5.11, 7.035, 9.754], [4.294, 5.002, 7.028], [1.674, 1.439, 14.123], [3.666, 2.269, 11.859], [7.2, 1.655, 15.919], [9.667, 4.363, 6.432], [8.791, 8.791, 8.576], [2.67, 1.253, 12.673], [9.619, 6.216, 8.096], [8.195, 3.984, 7.053], [4.489, 6.333, 11.075], [8.882, 0.385, 5.481], [7.023, 5.058, 6.697], [8.714, 0.8, 12.741], [2.601, 3.229, 6.216], [5.018, 2.123, 12.78], [6.04, 5.809, 13.147], [2.325, 1.642, 6.317], [2.0, 5.777, 10.613], [7.65, 1.052, 6.327], [0.403, 7.928, 14.041], [9.894, 7.629, 8.832], [3.044, 6.177, 13.145], [5.708, 5.776, 7.285], [1.197, 8.036, 6.556], [0.198, 5.231, 12.368], [0.794, 8.129, 8.154], [0.125, 5.529, 7.002], [7.919, 5.176, 11.144], [8.999, 10.402, 8.581], [2.305, 1.253, 7.92], [4.13, 4.811, 15.501], [0.942, 1.291, 5.574], [7.701, 0.554, 7.879], [5.988, 5.991, 8.872], [3.509, 1.893, 8.827], [6.023, 8.317, 10.085], [7.708, 8.67, 12.076], [3.177, 5.519, 11.684], [0.524, 9.231, 5.704], [6.436, 9.264, 11.34], [1.581, 8.919, 14.55], [8.696, 1.729, 15.289], [8.339, 3.732, 8.65], [0.395, 5.703, 10.862], [3.242, 3.494, 8.836], [4.696, 9.592, 7.393], [5.389, 7.23, 6.623], [7.774, 2.646, 6.274], [4.857, 0.524, 6.692], [4.173, 8.086, 7.301], [8.452, 2.644, 11.079], [3.883, 7.493, 8.794], [3.593, 0.827, 5.708], [8.679, 4.04, 10.205], [4.144, 2.862, 17.55], [7.601, 5.418, 12.772], [1.544, 5.079, 7.662], [6.196, 0.616, 5.793], [6.798, 0.325, 10.919], [3.449, 3.893, 11.867], [10.219, 7.132, 10.363], [0.556, 6.672, 5.935], [9.271, 0.402, 10.081], [10.235, 4.442, 10.065], [10.387, 0.167, 6.061], [2.803, 8.039, 6.44], [2.924, 4.26, 7.432], [8.268, 0.981, 11.208], [10.269, 0.291, 7.671], [4.967, 3.141, 20.956], [8.36, 1.4, 21.517], [5.995, 4.894, 22.495], [1.663, 10.583, 17.963], [1.72, 6.641, 23.472], [4.969, 6.607, 20.956], [7.136, 1.312, 17.549], [1.425, 6.486, 19.679], [5.437, 7.085, 18.737], [2.888, 1.43, 16.987], [7.564, 3.871, 13.34], [8.401, 8.336, 21.452], [9.405, 1.392, 23.25], [1.334, 4.869, 16.117], [0.099, 1.686, 20.136], [5.993, 1.394, 22.503], [8.191, 3.142, 23.597], [3.049, 8.392, 23.434], [6.883, 6.647, 21.877], [2.786, 1.397, 19.865], [1.472, 8.844, 16.189], [1.72, 10.138, 23.476], [4.008, 8.432, 21.566], [6.883, 3.143, 21.878], [1.563, 3.114, 19.862], [8.189, 6.636, 23.592], [7.29, 6.513, 19.85], [9.724, 1.706, 17.694], [7.377, 10.184, 19.913], [1.518, 8.489, 19.495], [9.407, 4.893, 23.237], [2.397, 6.592, 17.948], [9.199, 2.647, 13.525], [3.045, 1.39, 23.423], [-0.032, 3.134, 22.534], [4.618, 7.79, 17.042], [6.883, 10.144, 21.88], [8.372, 4.89, 21.526], [2.448, 6.706, 21.546], [8.188, 10.138, 23.603], [-0.033, 6.64, 22.536], [-0.033, 10.138, 22.545], [5.992, 8.394, 22.504], [0.68, 4.887, 24.31], [3.963, 4.865, 21.561], [3.983, 1.404, 21.598], [8.868, 5.102, 19.49], [10.398, 3.41, 16.596], [3.145, 4.762, 17.13], [8.686, 9.484, 15.981], [9.405, 8.392, 23.246], [8.494, 8.444, 19.358], [3.047, 4.894, 23.422], [4.046, 8.39, 19.484], [2.549, 3.166, 21.689], [2.415, 10.054, 21.592], [8.904, 4.344, 17.712], [7.035, 8.184, 18.048], [2.882, 8.691, 17.685], [4.916, 10.185, 21.162], [0.68, 1.392, 24.319], [8.606, 1.299, 19.304], [7.529, 3.156, 19.767], [6.5, 3.135, 15.849], [0.262, 4.697, 20.01], [1.719, 3.139, 23.47], [0.679, 8.387, 24.317], [6.212, 8.319, 14.617], [1.193, 10.453, 19.88], [5.149, 5.247, 18.163], [9.764, 9.947, 18.984], [2.858, 4.822, 19.782], [9.699, 4.104, 14.906], [6.159, 9.315, 16.443], [1.021, 10.41, 14.167], [4.738, 7.475, 13.455], [4.546, 0.203, 13.797], [0.997, 1.716, 15.814], [5.405, 3.909, 14.103], [0.663, 2.479, 13.402], [8.596, 6.37, 13.629], [0.421, 5.787, 14.285], [6.225, 0.624, 15.13], [9.858, 6.909, 19.216], [10.231, 10.553, 16.562], [1.685, 3.15, 17.885], [4.079, 10.299, 16.996], [8.451, 8.48, 13.987], [3.171, 8.853, 14.149], [3.177, 1.526, 14.974], [6.125, 3.379, 17.96], [5.106, 9.232, 12.3]]}, "run_times": ["melt and quench of 2 cells with the learned potential PET-MAD, 64 runs (164 atoms): 2,024 to 5,140 s each on 4 vCPUs (AMD EPYC, Intel Xeon).", "r²SCAN relaxation, 128 runs (164 atoms): 130 to 1,020 s each on 16 vCPUs (AMD EPYC, Intel Xeon).", "HSE06 single point, 4 runs (164 atoms): 425 to 596 s each on 16 vCPUs (AMD EPYC)."]}